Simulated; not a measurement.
{"formula": "CsTi3O(PO4)(P2O7)2", "space_group": "Cm", "property": "dielectric response", "method": {"name": "r²SCAN perturbation theory, at 0 K", "program": "dft", "known_error": "In our tests against measurements, in r²SCAN, electronic permittivities under 5, in transition metals' compounds, were typically 10% off (4 crystals), and static ones under 20 were 4% off (85, mostly measured at room temperature)."}, "notes": ["The indices and the reflectance, at normal incidence, hold well below the gap and above the vibrations, and the polarisability is by Clausius and Mossotti's relation. A single permittivity is a mean over directions, and the single index and the reflectance follow from the mean electronic permittivity. The principal indices are listed lowest first, and the birefringence is their spread.", "Tensors have x along a and y in the plane of a and b, and a Born tensor is that of the atom at its site's listed position, with a row for each direction of the field. An element's sites are numbered in the structure's order.", "The listed frequencies are harmonic, at Γ and transverse, with each degenerate set given once. Stability away from Γ wasn't calculated.", "The static permittivity is for a cell that keeps its shape, so it leaves out any part from a piezoelectric strain.", "The remaining notes are on the crystal's structure and ground state.", "In a wide-gap oxide of Ti, V, Nb, Ta, Mo or W, the gap in r²SCAN is typically 0 to 15% below the measured edge of absorption, by our tests."], "structure": {"cell": {"a": 9.378, "b": 14.194, "c": 6.338, "beta": 105.8}, "sites": [["Cs", "2a", -0.0006, 0, 0.002], ["Ti", "2a", 0.3319, 0, 0.6798], ["Ti", "4b", 0.2309, 0.3769, 0.3431], ["P", "2a", 0.4283, 0, 0.221], ["P", "4b", 0.0975, 0.185, 0.5246], ["P", "4b", 0.1338, 0.3537, 0.794], ["O", "2a", 0.3251, 0, 0.3718], ["O", "2a", 0.3287, 0, 0.9845], ["O", "2a", 0.7829, 0, 0.3394], ["O", "4b", 0.024, 0.4109, 0.2623], ["O", "4b", 0.0965, 0.2454, 0.7384], ["O", "4b", 0.1717, 0.2408, 0.3825], ["O", "4b", 0.1792, 0.0954, 0.6191], ["O", "4b", 0.2177, 0.3558, 0.0341], ["O", "4b", 0.2345, 0.3878, 0.6584], ["O", "4b", 0.4374, 0.3374, 0.4119], ["O", "4b", 0.4864, 0.0955, 0.7432]], "relaxed_in": "r²SCAN", "starting_structure": "a calculated one from the Materials Project"}, "values": {"static_permittivity": 11.7, "electronic_permittivity": 3.2, "ionic_permittivity": 8.46, "refractive_index": 1.79, "principal_refractive_indices": [1.777, 1.791, 1.8], "birefringence": 0.023, "reflectance_below_the_gap": 0.08, "electronic_polarisability_Å3_per_formula_unit": 41.0, "static_permittivity_tensor": [[10.0, 0, -0.8], [0, 13.3, 0], [-0.8, 0, 11.6]], "electronic_permittivity_tensor": [[3.2, 0, 0.02], [0, 3.24, 0], [0.02, 0, 3.17]], "born_charges_e": [{"site": "Cs", "mean": 1.36, "tensor": [[1.67, 0, 0.04], [0, 1.05, 0], [0.04, 0, 1.36]]}, {"site": "Ti1", "mean": 5.98, "tensor": [[6.29, 0, 0.03], [0, 5.61, 0], [0.24, 0, 6.04]]}, {"site": "Ti2", "mean": 5.69, "tensor": [[5.3, -0.24, -0.23], [-0.29, 6.39, -0.52], [-0.01, -0.37, 5.37]]}, {"site": "P1", "mean": 4.29, "tensor": [[4.37, 0, -0.25], [0, 2.94, 0], [-0.16, 0, 5.56]]}, {"site": "P2", "mean": 4.67, "tensor": [[5.05, -0.6, 1.0], [1.01, 5.65, -0.04], [0.36, -0.3, 3.32]]}, {"site": "P3", "mean": 4.34, "tensor": [[3.75, -0.45, -0.38], [-0.34, 4.08, 0.39], [-0.18, 0.17, 5.18]]}, {"site": "O1", "mean": -2.25, "tensor": [[-2.27, 0, 1.42], [0, -0.85, 0], [1.21, 0, -3.62]]}, {"site": "O2", "mean": -2.35, "tensor": [[-1.5, 0, -0.06], [0, -0.83, 0], [0.06, 0, -4.71]]}, {"site": "O3", "mean": -2.44, "tensor": [[-1.08, 0, 0.06], [0, -5.31, 0], [0.11, 0, -0.92]]}, {"site": "O4", "mean": -1.87, "tensor": [[-2.56, 0.94, -0.37], [0.82, -1.66, 0.28], [-0.47, 0.33, -1.39]]}, {"site": "O5", "mean": -1.99, "tensor": [[-1.09, 0.21, 0.2], [-0.1, -3.1, -1.2], [0.18, -0.9, -1.79]]}, {"site": "O6", "mean": -2.09, "tensor": [[-1.66, -0.71, 0.33], [-1.26, -3.34, 0.82], [0.38, 0.64, -1.26]]}, {"site": "O7", "mean": -2.42, "tensor": [[-2.66, 1.93, -0.78], [1.39, -3.37, 0.86], [-0.56, 0.79, -1.24]]}, {"site": "O8", "mean": -2.2, "tensor": [[-1.1, 0.07, 0.14], [0.08, -1.06, -0.53], [0.03, -0.28, -4.46]]}, {"site": "O9", "mean": -1.96, "tensor": [[-1.79, -0.2, 0.99], [-0.21, -1.14, 0.23], [1.01, 0.16, -2.96]]}, {"site": "O10", "mean": -2.43, "tensor": [[-4.26, 0.77, -1.12], [1.53, -1.71, 0.5], [-1.05, 0.29, -1.34]]}, {"site": "O11", "mean": -2.02, "tensor": [[-2.73, -1.36, -0.4], [-1.4, -2.04, -0.3], [-0.43, -0.34, -1.29]]}], "infrared_active_frequencies_cm-1": [34, 42, 69, 71, 98, 103, 109, 114, 117, 136, 153, 157, 169, 186, 190, 204, 206, 229, 232, 236, 248, 253, 256, 272, 274, 284, 289, 290, 294, 298, 301, 320, 330, 330, 341, 342, 357, 372, 374, 388, 396, 414, 424, 468, 482, 488, 497, 515, 531, 537, 557, 557, 569, 576, 597, 599, 610, 612, 629, 640, 692, 754, 759, 937, 939, 984, 1008, 1022, 1040, 1044, 1060, 1061, 1066, 1078, 1088, 1089, 1110, 1112, 1144, 1212, 1246], "permittivity_that_each_adds": [0.37, 0.69, 0.02, 0.38, 0.0, 0.0, 0.0, 0.01, 0.07, 0.01, 0.03, 0.01, 0.01, 0.01, 0.03, 0.09, 0.07, 0.09, 0.88, 0.09, 0.07, 0.19, 0.14, 0.01, 0.0, 0.03, 0.1, 0.29, 0.16, 0.33, 0.03, 1.18, 0.24, 0.12, 0.15, 0.22, 0.0, 0.08, 0.49, 0.01, 0.14, 0.01, 0.01, 0.13, 0.03, 0.03, 0.04, 0.02, 0.02, 0.12, 0.04, 0.01, 0.02, 0.0, 0.0, 0.0, 0.0, 0.01, 0.0, 0.0, 0.18, 0.0, 0.01, 0.03, 0.16, 0.11, 0.1, 0.02, 0.01, 0.02, 0.17, 0.0, 0.12, 0.03, 0.06, 0.04, 0.02, 0.0, 0.01, 0.01, 0.01], "other_optical_frequencies_cm-1": [], "highest_polar_longitudinal_frequency_cm-1": 1266}, "ground_state": {"method": "r²SCAN", "program": "dft", "energy_above_hull_meV_per_atom": 0, "magnetic_order": "none"}, "notes_on_the_results": {"notes": ["Of the 8.46 that the ions add to the mean permittivity, 1.18 comes from the vibration at 320 cm⁻¹ (kinetic energy 64% O and 31% Ti), 0.88 from that at 232 cm⁻¹ (55% Ti and 36% O) and 0.69 from that at 42 cm⁻¹ (82% Cs and 10% O). The lowest vibration that adds 0.1 or more is at 34 cm⁻¹ (81% Cs), and adds 0.37. The polar vibrations' mean frequency, weighted by what each adds and taken over inverse squares, is 99 cm⁻¹.", "The lowest optical vibration's kinetic energy is 81% Cs, and the highest one's 66% O and 34% P."]}, "run_times": {"this_property": ["r²SCAN DFPT Γ-point phonons, permittivity and Born charges with their ground state (28 atoms, 24 k-points, further k-points of its own for the field's response): 1.7 min on 16 vCPUs (AMD EPYC)."]}}